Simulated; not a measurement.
{"subject": "Segregation of Nb to the coincidence interface of Rh(111) with Al-terminated α-Al2O3(0001)", "series": ["Guests at the coincidence interface of Rh(111) with Al-terminated α-Al2O3(0001), in which the guest changes", "Nb at the interfaces of Rh (fcc), in which the other material or the faces that meet changes"], "method": "Plane-wave PAW r²SCAN, at a cutoff of 540 eV, with no spin–orbit coupling, zero-point energy or entropy. The periodic cell has 164 sites and one guest for every 0.75 nm² of the interface, 9.3 Å from its images. Its size is fixed, and its second interface, whose atoms are held, is 15.2 Å away across the Rh. The learned potential PET-MAD proposed forms at the interface from 19 starts. r²SCAN relaxed 5 of those forms, mostly the likeliest to be lowest. The perfect crystal, in a cell of 108 sites, was searched likewise. The starts had the guest both on sites and in holes, and an atom that it replaces goes to the perfect crystal. One of the forms at the interface came instead from our search for this guest's hops. A guest beside a vacancy wasn't tried, and a large one may lie lower there. Nor was it tried on the sites of the Al2O3 or inside that, where it may lie lower. Relaxations ran to 0.015 eV/Å, looser than the program's default, on 6 k-points with a Gaussian smearing of 0.25 eV. Each energy is a single point on 33 k-points, at a smearing of 0.15 eV, with a search for lower electronic states, extrapolated to no smearing. In those the program solves a few k-points and interpolates to the rest, which isn't its default, and the search's trials take a coarser mesh. The other cells' meshes are about as dense. The other methods are such single points on r²SCAN's lowest structures, scaled to their own volume of Rh: PBEsol (510 eV, lengths × 0.9943) and RPBE (510 eV, lengths × 1.0142). Neighbours are an element's atoms up to 1.25 times as far as its nearest. A Bader charge is left out where the program warned that the basins are ill-defined. A segregation energy is a form's energy less that of the guest's lowest form in the perfect crystal, so a negative one means that the interface binds it. Whether the guest would dissolve or precipitate isn't tested.", "known_errors": "In our tests on 6 cases at interfaces, twice the area moved the lowest segregation energy by 0.04 eV on average (8% of the mean size, and at most 0.11 eV), and the change in the work of separation by 0.07 eV on average (8% of the mean size, and at most 0.18 eV). Harder searches on other potentials found a form over 0.05 eV lower, in the bulk or at the interface, in none of 20 random cases, and on the faces in 4 of 20. None of those tests had a compound wire or SiO2. ", "lab_check": "Too few measurements could be compared to pass or fail our segregation energies at interfaces. Against the only one, a loosely measured enthalpy at Al's interface with Al₂O₃, r²SCAN bound the guest too weakly, by 57% of the measured size.", "clean_interface": {"method": "r²SCAN", "surface_cells_of_wire_and_partner": [3, 1], "angle_between_their_shortest_lattice_vectors_deg": 30.0, "wire_strain_percent": 0, "partner_principal_strains_percent": [-2.2, -2.2], "wire_thickness_A": 15.2, "partner_thickness_A": 9.7, "wire_atoms_in_a_full_layer": 12, "wire_atoms_added_at_the_interface": 0, "wires_outer_layers": [{"atoms": 12, "spacing_from_the_partners_first_layer_A": 1.94}], "pairs_across_the_interface": {"Rh-Al": {"shortest_A": 2.54, "within_3.16_A": {"pairs_per_nm2": 16.0, "mean_A": 2.54}}, "Rh-O": {"shortest_A": 2.33, "within_2.5_A": {"pairs_per_nm2": 16.0, "mean_A": 2.33}}}, "work_of_separation_J_m2": 1.43, "work_of_parting_one_layer_within_the_wire_J_m2": 4.7, "found_by": "learned potentials' searches over translations and the number of the wire's atoms, with the lowest forms relaxed in r²SCAN. The orientation and termination were chosen, and the interface was kept sharp.", "works_between_the_materials": "They're of this form in a slab with the oxide's far face bare, since a second interface raises them."}, "doubts": ["Some of these results are doubtful; see the notes after them."], "in_the_perfect_crystal": [{"form": "in place of Rh", "r²SCAN": {"site_without_the_guest": {"neighbours": "12 Rh at a mean 2.69 Å", "Voronoi_volume_A3": 13.7}, "guest_to_neighbours_A": {"Rh": [2.69, 2.69, 2.69, 2.69, 2.69, 2.69, 2.69, 2.69, 2.69, 2.69, 2.69, 2.69]}, "guest_Voronoi_volume_A3": 13.8, "largest_move_of_the_host_A": 0.03, "guest_Bader_charge_e": 1.52}}], "at_the_interface": [{"form": "in place of Rh, 3.1 Å from the plane", "such_places_per_nm2": 5.33, "r²SCAN": {"site_without_the_guest": {"neighbours": "12 Rh at a mean 2.68 Å", "Voronoi_volume_A3": 13.5}, "guest_to_neighbours_A": {"Rh": [2.64, 2.64, 2.64, 2.68, 2.68, 2.68, 2.68, 2.68, 2.68, 2.72, 2.72, 2.72]}, "guest_Voronoi_volume_A3": 13.6, "largest_move_of_the_host_A": 0.04, "segregation_energy_eV": -0.33}}, {"form": "in place of Rh, 3.2 Å from the plane", "such_places_per_nm2": 5.33, "r²SCAN": {"site_without_the_guest": {"neighbours": "12 Rh at a mean 2.68 Å", "Voronoi_volume_A3": 13.5}, "guest_to_neighbours_A": {"Rh": [2.64, 2.64, 2.64, 2.67, 2.68, 2.68, 2.68, 2.68, 2.68, 2.71, 2.71, 2.71]}, "guest_Voronoi_volume_A3": 13.6, "largest_move_of_the_host_A": 0.03, "guest_Bader_charge_e": 1.54, "segregation_energy_eV": -0.33}}, {"form": "in place of Rh, 3.1 Å from the plane (the roomiest site)", "such_places_per_nm2": 5.33, "r²SCAN": {"site_without_the_guest": {"neighbours": "12 Rh at a mean 2.70 Å", "Voronoi_volume_A3": 13.8}, "guest_to_neighbours_A": {"Rh": [2.68, 2.68, 2.68, 2.68, 2.68, 2.68, 2.69, 2.69, 2.69, 2.73, 2.73, 2.73]}, "guest_Voronoi_volume_A3": 13.9, "largest_move_of_the_host_A": 0.03, "segregation_energy_eV": -0.31}}, {"form": "in place of Rh, 1.0 Å from the plane (the tightest site)", "such_places_per_nm2": 15.99, "r²SCAN": {"site_without_the_guest": {"neighbours": "1 O at a mean 2.33 Å, 1 Al at a mean 2.54 Å and 9 Rh at a mean 2.69 Å", "Voronoi_volume_A3": 13.5}, "guest_to_neighbours_A": {"O": [2.19], "Rh": [2.59, 2.59, 2.63, 2.63, 2.64, 2.64, 2.69, 2.82, 2.83], "Al": [2.76]}, "guest_Voronoi_volume_A3": 13.3, "largest_move_of_the_host_A": 0.19, "segregation_energy_eV": 0.17}}], "lowest_form": {"segregation_energy_eV": {"r²SCAN": -0.33, "PBEsol": -0.33, "RPBE": -0.32}, "agreement": "The methods agree on the sign. In r²SCAN, PBEsol and RPBE the interface binds the guest. They span 0.01 eV, or 3% of the largest."}, "cohesion": {"method": "The cell is parted between its two materials by 13 Å of vacuum, with a dipole correction, and relaxed. The change in the work of separation is the guest's energy on the faces less that in its lowest form at the interface (Rice and Wang's measure), so a positive one strengthens it and a negative one embrittles it. This is ideal brittle parting, with no plasticity, and it matters only as far as the guest gathers there. r²SCAN relaxed 2 of the potential's forms on the faces. The two materials stay joined at the cell's second interface.", "lab_check": "This sort missed its lab check, of the sign of a guest's effect on adhesion. With the guest in the lowest form that counted on either face, r²SCAN (in some cases r²SCAN+rVV10) had the right sign in 12 of 13 cases where it lowers a measured adhesion, and in 6 of 11 where it raises one (3 of 11 before we found values on oxides' faces unsound, and stopped counting them). With the guest kept on the wire's face those were 9 of 13 and 9 of 11. Most of the measurements are loose, and a bare face can be far more reactive than a real one.", "doubts": ["Some of these results are doubtful; see the notes after them."], "with_the_guest_on_the_face_of_the_wire": {"form": "in place of Rh, 2.0 Å beneath the outermost plane of the face of Rh", "r²SCAN": {"site_without_the_guest": {"neighbours": "12 Rh at a mean 2.68 Å", "Voronoi_volume_A3": 13.5}, "guest_to_neighbours_A": {"Rh": [2.61, 2.61, 2.61, 2.68, 2.68, 2.68, 2.68, 2.68, 2.68, 2.76, 2.76, 2.76]}, "guest_Voronoi_volume_A3": 13.6, "largest_move_of_the_host_A": 0.05, "guest_Bader_charge_e": 1.55, "change_in_work_function_eV": -0.05, "segregation_energy_eV": -0.43}, "change_in_work_of_separation_eV_per_guest": {"r²SCAN": -0.1, "PBEsol": -0.09, "RPBE": -0.08}, "at_this_coverage": {"r²SCAN": {"J_m2": -0.02, "percent_of_the_clean_work": -1.5}}, "agreement": "The methods agree on the sign. In r²SCAN, PBEsol and RPBE it lowers the work of this parting, which may not be the easiest. They span 0.02 eV, or 20% of the largest."}, "with_the_guest_on_the_face_of_the_other_material": "No value is given. In this cell a guest there can trade electrons with the wire, through the second interface, which it couldn't once they were parted. ", "notes_on_the_results": {"doubts": ["In r²SCAN, on the faces, the cell without the guest is magnetic, which may be an artefact."]}}, "structure": {"about": "The lowest form at the interface, relaxed in r²SCAN, in Å, from the guest outwards. The interface is normal to z.", "cell": [[8.062, 4.655, 0.0], [-8.062, 4.655, 0.0], [0.0, 0.0, 24.9]], "atoms": "Nb 0.00 0.00 0.00; Rh -0.07 1.54 2.14; Rh 1.37 -0.71 2.14; Rh -1.30 -0.83 2.14; Rh -1.34 2.32 -0.06; Rh 2.68 0.00 -0.06; Rh -1.34 -2.32 -0.06; Rh -2.68 0.00 -0.02; Rh 1.34 2.32 -0.02; Rh 1.34 -2.32 -0.02; Rh -1.34 0.78 -2.23; Rh 0.00 -1.55 -2.23; Rh 1.34 0.78 -2.23; Rh 2.75 1.50 2.14; Rh -2.68 1.63 2.14; Rh -0.07 -3.14 2.14; Rh -2.69 -1.55 -2.22; Rh 0.00 3.10 -2.22; Rh 2.69 -1.55 -2.22; Rh 3.97 -0.82 2.14; Rh -1.28 3.85 2.14; Rh -2.70 -3.03 2.14; Rh 0.00 -4.65 -0.04; Rh 4.03 2.33 -0.04; Rh -4.03 2.33 -0.04; Rh -4.03 0.78 -2.22; Rh 4.04 0.78 -2.22; Rh -1.34 -0.77 -4.42; Rh 0.00 1.55 -4.42; Rh 1.34 -0.78 -4.42; Rh -4.11 -0.82 2.14; O -1.26 -0.86 4.49; O -0.11 1.52 4.49; O 1.38 -0.66 4.49; Al -2.69 0.00 4.09; Al 1.34 -2.33 4.09; Al 1.35 2.33 4.09; Rh -5.37 0.00 -0.06; Rh 5.37 0.00 -0.02; Rh -2.70 1.56 -4.45; Rh 2.70 1.56 -4.45; Rh 0.00 -3.12 -4.45; Al 0.00 0.00 5.46; O -0.12 -3.13 4.48; O -2.65 1.67 4.48; O 2.77 1.46 4.48; Rh -5.30 1.51 2.14; O -2.65 -2.98 4.47; O -1.26 3.79 4.47; O 3.91 -0.81 4.47; Rh -5.37 -1.55 -2.22; Rh 5.37 -1.55 -2.22; Rh -1.34 3.87 -4.43; Rh -2.68 -3.10 -4.43; Rh 4.03 -0.77 -4.43; Rh 2.68 -3.10 -4.42; Rh -4.03 -0.77 -4.43; Rh 1.35 3.87 -4.43; O -4.15 -0.81 4.47; Al -1.34 -2.32 5.71; Al -1.34 2.33 5.71; Al 2.69 0.00 5.71; Rh 0.00 0.00 -6.61; Al 5.38 0.00 4.09; O -1.26 0.72 6.64; O 0.01 -1.45 6.64; O 1.26 0.73 6.64; O -5.29 1.46 4.47; Rh -6.72 -0.69 2.14; Rh -6.72 0.77 -2.22; Rh 6.72 0.77 -2.22; Rh -2.69 0.00 -6.64; Rh 1.34 2.33 -6.64; Rh 1.34 -2.33 -6.64; Rh -1.34 -2.33 -6.64; Rh -1.34 2.33 -6.64; Rh 2.69 0.00 -6.64; Al -4.03 2.33 5.45; Al 0.00 -4.65 5.45; Al 4.03 2.33 5.45; O -2.78 -1.60 6.64; O 0.01 3.20 6.64; O 2.77 -1.61 6.64; O -4.02 0.87 6.64; O 1.26 -3.92 6.64; O 2.77 3.05 6.64; O 4.04 0.87 6.64; Al -5.37 0.00 5.71; Al -2.69 0.00 7.58; Al 1.35 -2.33 7.58; Al 1.35 2.33 7.58; Al 0.00 0.00 8.06; O -6.68 -0.66 4.47; Rh -4.03 2.33 -6.62; Rh -4.03 -2.33 -6.62; Rh 5.38 0.00 -6.64; Rh -5.37 0.00 -6.64; O 5.29 -1.59 6.64; Rh 0.00 -1.54 -8.80; Rh -1.33 0.77 -8.80; Rh 1.33 0.77 -8.80; O -1.44 -0.74 8.85; O 1.37 -0.88 8.85; O 0.08 1.62 8.85; Al 5.38 0.00 7.57; Al -4.03 -2.33 8.05; Al 4.03 -2.33 8.05; Rh -2.70 -1.56 -8.80; Rh 0.00 3.12 -8.80; Rh 2.70 -1.56 -8.80; O -2.67 1.45 8.84; O 0.08 -3.03 8.84; O 2.59 1.59 8.84; O 6.80 0.72 6.64; O -3.95 -0.70 8.84; O 2.59 -3.07 8.84; O 1.37 3.77 8.84; Rh -4.03 0.79 -8.81; Rh 2.70 3.10 -8.81; Rh 1.33 -3.88 -8.81; Rh 4.03 0.79 -8.81; O 4.12 -0.70 8.84; Al -1.34 -2.33 9.90; Al -1.34 2.33 9.90; Al 2.69 0.00 9.90; Rh 5.36 -1.56 -8.81; Rh -8.06 0.00 -6.62; O 5.40 1.45 8.84; Al -2.69 0.00 10.15; Al 1.35 -2.33 10.15; Al 1.35 2.33 10.15; O 6.62 -0.74 8.84; Rh -1.35 -0.78 -10.97; Rh 1.36 -0.78 -10.97; Rh 0.00 1.56 -10.97; Rh 6.73 0.77 -8.81; O -1.38 0.84 11.02; O -0.04 -1.62 11.02; O 1.42 0.78 11.02; Al -5.37 0.00 9.90; Rh 0.00 -3.09 -10.97; Rh -2.67 1.55 -10.97; Al -8.06 0.00 8.05; Rh 2.68 1.54 -10.97; O -2.61 -1.55 11.02; O -0.04 3.04 11.02; O 2.65 -1.48 11.02; Al 5.38 0.00 10.15; Al 0.00 0.00 11.61; Rh -2.67 -3.11 -10.97; Rh -1.35 3.87 -10.97; Rh -4.03 -0.76 -10.97; Rh 4.03 -0.76 -10.97; O -1.38 -3.81 11.02; O -2.61 3.10 11.02; O 3.99 0.71 11.02; O -4.07 0.71 11.02; Rh -5.38 1.54 -10.97; O -5.41 -1.48 11.02; Al -4.03 -2.33 11.61; Al 4.03 -2.33 11.61; Rh -6.71 -0.78 -10.97; O -6.64 0.78 11.02; Al -8.06 0.00 11.61"}, "notes_on_the_results": {"doubts": ["Some forms at the interface were set aside, since their host stayed below the clean cell's energy without the guest. So that cell isn't its own lowest form.", "In r²SCAN, at the interface, the cell without the guest is magnetic, which may be an artefact."]}, "run_times": ["relaxations with the learned potential PET-MAD, which propose the guest's sites, 3 runs (108 to 164 atoms): 122 to 275 s each on 16 vCPUs (AMD EPYC).", "r²SCAN relaxation, 12 runs (108 to 164 atoms): 141 to 976 s each on 8 vCPUs (AMD EPYC, AMD EPYC 9755, Intel Xeon).", "r²SCAN single point, with a search for lower electronic states, in the DFT code, 8 runs (108 to 164 atoms): 40 to 174 s each on one H100.", "r²SCAN single point, with a search for lower electronic states, in the DFT code (108 atoms): 778 s on 16 vCPUs (Intel Xeon).", "PBEsol stresses of the perfect crystal, for its lattice, in the DFT code (1 atoms): 6 s on 16 vCPUs (AMD EPYC).", "PBEsol single point, with a search for lower electronic states, in the DFT code (108 atoms): 110 s on 16 vCPUs (Intel Xeon).", "PBEsol single point, with a search for lower electronic states, in the DFT code, 2 runs (108 to 164 atoms): 31 to 33 s each on one H200.", "RPBE stresses of the perfect crystal, for its lattice, in the DFT code (1 atoms): 5 s on 16 vCPUs (AMD EPYC).", "RPBE single point, with a search for lower electronic states, in the DFT code (108 atoms): 197 s on 16 vCPUs (AMD EPYC).", "RPBE single point, with a search for lower electronic states, in the DFT code, 5 runs (108 to 164 atoms): 22 to 63 s each on one H100.", "PBEsol single point, with a search for lower electronic states, in the DFT code, 3 runs (164 atoms): 38 to 54 s each on one H100.", "r²SCAN relaxation (164 atoms): 21 s on one H200.", "r²SCAN relaxation, 2 runs (164 atoms): 264 to 551 s each on 16 vCPUs (AMD EPYC, Intel Xeon).", "r²SCAN relaxation (164 atoms): 24 s on one H100."]}